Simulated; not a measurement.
{"formula": "K4Tl3AuO8", "space_group": "C2/m", "property": "Bader charges", "method": {"name": "r²SCAN, with Bader's analysis of the density", "program": "our DFT code", "known_error": "In our tests on over 100 crystals, our DFT code's and VASP's mean charges of an element differed by 0.01 e in the median, and by about 0.3 e at most, in perchlorates, where our DFT code's match a calculation with all the electrons."}, "notes": ["Sites are numbered by element in the order of the structure's list, and are given only where an element's atoms differ by 0.05 e or more.", "A Bader charge is not an oxidation state: in a salt it's usually smaller, and in an alloy it also counts how the atoms share the space.", "Our own script averages the atoms' charges, and gives any maximum of the density on a bond between two like atoms of a non-metal or metalloid to those atoms.", "The values leave out spin–orbit coupling.", "The remaining notes are on the crystal's structure and ground state.", "In our tests on compounds of Rh, Ir, Pd, Pt or Au with oxygen or a halogen, the gap in r²SCAN was typically 30 to 50% narrower than HSE06's, which may itself be too wide."], "structure": {"cell": {"a": 12.734, "b": 6.6, "c": 7.139, "beta": 121.86}, "sites": [["K", "2a", 0, 0, 0], ["K", "2b", 0, 0.5, 0], ["K", "4e", 0.25, 0.25, 0], ["Tl", "2c", 0, 0, 0.5], ["Tl", "4f", 0.25, 0.25, 0.5], ["Au", "2d", 0, 0.5, 0.5], ["O", "4i", 0.2286, 0, 0.2804], ["O", "4i", 0.2293, 0, 0.6983], ["O", "8j", 0.0134, 0.2751, 0.3193]], "relaxed_in": "r²SCAN", "starting_structure": "a calculated one from the Alexandria database"}, "values": {"mean_charges_e": {"K": 0.83, "Tl": 1.48, "Au": 1.12, "O": -1.11}, "charges_of_unlike_sites_e": {"O1": -1.14, "O2": -1.17, "O3": -1.07}, "mean_basin_volumes_Å3": {"K": 18.1, "Tl": 17.0, "Au": 17.5, "O": 14.2}}, "ground_state": {"method": "r²SCAN", "program": "our DFT code", "energy_above_hull_meV_per_atom": 41, "magnetic_order": "none"}, "run_times": {"this_property": ["Our DFT code, r²SCAN single point with Bader charges (16 atoms, 144 k-points): 5 s on 16 vCPUs (AMD EPYC)."]}}